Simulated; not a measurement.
{"formula": "CsTlPdCl4", "space_group": "Pmmm", "property": "effective masses", "method": {"name": "r²SCAN+rVV10 without spin–orbit coupling or phonons, as the bare bands' conductivity masses, averaged over each edge's carriers at 300 K", "program": "The DFT code and BoltzTraP2 26.3.1", "known_error": "We have no test on the edges of a gap that may lie between d levels, whose masses depend strongly on the functional."}, "notes": ["A carrier's mass is the harmonic mean over directions.", "The distance to the next band is the least at one k-point, among the states within 0.1 eV of the edge.", "Coordinates of k are in the reciprocal axes of the conventional cell.", "The remaining notes are on the crystal's structure and ground state.", "In our tests on compounds of Rh, Ir, Pd, Pt or Au with oxygen or a halogen, the gap in r²SCAN+rVV10 was typically 30 to 50% narrower than HSE06's, which may itself be too wide."], "caution": "Some of these results are doubtful; see the notes after them.", "values": {"electron_mass_mₑ": 1.3, "electron_masses_by_direction_mₑ": {"along b": 0.75, "along c": 1.2, "along a": 11}, "electron_density_of_states_mass_mₑ": 2.0, "effective_density_of_conduction_states_at_300_K_per_cm3": 6.9e+19, "conduction_bottom_at": "zone-boundary point k = (0, 0.5, 0.5)", "distance_to_the_next_conduction_band_eV": 3.05, "hole_mass_mₑ": 2.7, "hole_masses_by_direction_mₑ": {"along b": 1.6, "along c": 4.2, "along a": 4.3}, "hole_density_of_states_mass_mₑ": 3.7, "effective_density_of_valence_states_at_300_K_per_cm3": 1.8e+20, "valence_top_at": "zone-boundary point k = (0.5, 0.5, 0)", "distance_to_the_next_valence_band_eV": 0.11}, "structure": {"cell": {"a": 4.326, "b": 7.014, "c": 7.562}, "sites": [["Cs", "1a", 0, 0, 0], ["Tl", "1g", 0, 0.5, 0.5], ["Pd", "1d", 0.5, 0, 0.5], ["Cl", "4v", 0.5, 0.2353, 0.285]], "relaxed_in": "r²SCAN+rVV10", "starting_structure": "a calculated one from the Open Quantum Materials Database"}, "ground_state": {"method": "r²SCAN+rVV10", "program": "dft", "energy_above_hull_meV_per_atom": 26, "magnetic_order": "none"}, "notes_on_the_results": {"notes": ["The gap of these bands, 1.65 eV, is well under HSE06's with spin–orbit coupling, 2.77, so their edges may be other states than the real ones, or have other shapes."]}, "run_times": {"this_property": ["r²SCAN+rVV10 single point with band energies (7 atoms, 54 k-points, bands at 52 k-points): 16 s on 4 vCPUs (Intel Xeon).", "r²SCAN+rVV10 single point with band energies, 4 runs (7 atoms, 54 k-points): from 5 s (bands at 249 k-points) to 15 s (bands at 320 k-points) on 16 vCPUs, summing to 42 s.", "BoltzTraP2, band interpolation and Boltzmann transport (7 atoms, 5 bands, 543 irreducible k-points): 5 s on 4 vCPUs (Intel Xeon).", "Together these used 13 vCPU-minutes."]}}